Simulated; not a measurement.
{"formula": "W2O3(PO4)2", "space_group": "Pnma", "property": "point defect", "of": {"defect": "F on O's site", "site": ["O", "4c", 0.4881, 0.25, 0.1097]}, "method": {"name": "r²SCAN supercell at one k-point, searched from several starting structures in PBEsol, corrected for its size, and set against HSE06's band edges", "program": "VASP 6.6.1, with our DFT code for the band edges and the permittivity, and pydefect 0.10.1 for the correction", "known_error": "Twenty donors' levels were 0.15 eV from measured ones on average, but the seven deeper than 0.1 eV were 0.4 off and the worst 1.4; formation energies were 0.5 eV off for Schottky and Frenkel pairs, nearly all in halides, and a like calculation of neutral oxygen vacancies was 0.8 eV off."}, "notes": ["Only the nearest neighbours are listed, so longer bonds may be left out. In such a compound of W, HSE06's gap may be too wide as well as too narrow, and the levels' depths err with it. The edges' error also passes into the formation energies of charged states, and of those with a shallow or localised carrier.", "The remaining notes are on the crystal's structure and ground state.", "The gap in r²SCAN is typically 20 to 30% too narrow, by our tests."], "caution": "Some of these results are doubtful; see the notes after them.", "structure": {"cell": {"a": 15.841, "b": 6.256, "c": 8.019}, "sites": [["W", "4c", 0.0606, 0.25, 0.2356], ["W", "4c", 0.1975, 0.25, 0.597], ["P", "4c", 0.2449, 0.25, 0.003], ["P", "4c", 0.4153, 0.25, 0.5915], ["O", "4c", 0.1043, 0.25, 0.6985], ["O", "4c", 0.1525, 0.25, 0.0399], ["O", "4c", 0.157, 0.25, 0.376], ["O", "4c", 0.2617, 0.25, 0.8148], ["O", "4c", 0.3278, 0.25, 0.5176], ["O", "4c", 0.4813, 0.25, 0.453], ["O", "4c", 0.4881, 0.25, 0.1097], ["O", "8d", 0.0683, 0.5556, 0.206], ["O", "8d", 0.2095, 0.556, 0.5818]], "relaxed_in": "r²SCAN", "starting_structure": "a calculated one from the Materials Project"}, "values": {"host_band_gap_eV": 3.96, "stable_charges": [1, 0], "further_charges_may_be_stable": true, "transition_levels": [{"charges": "+1/0", "above_valence_band_eV": 3.06, "below_conduction_band_eV": 0.9, "kind": "electron localised at the defect"}], "formation_energy_with_fermi_level_at_valence_band_top_eV": {"+1": -3.1, "0": -0.04}, "formation_energy_with_fermi_level_in_mid_gap_eV": -1.13, "growth_for_these_energies": {"favours_the_defect": "most", "chemical_potentials_from_elements_at_0_K_eV": {"F": -3.04, "O": -2.37}, "in_equilibrium_with": ["solid POF₃ from Alexandria", "solid W₃O₆(P₂O₇) from the Materials Project", "solid WPO₅ from the Materials Project"]}, "unpaired_electrons": {"+1": 0, "0": 1}, "capture_of_a_carrier": {"charge_before": 0, "captures": "hole", "zero_phonon_line_eV": 3.06, "relaxation_energy_eV": 0.72, "mean_phonon_energy_meV": 106, "huang_rhys_factor": 6.8, "classical_barrier_to_nonradiative_capture_eV": 1.9, "emission_peak_if_radiative_eV": 2.34, "emission_width_at_300_K_eV": 0.66}}, "ground_state": {"method": "r²SCAN", "program": "our DFT code", "energy_above_hull_meV_per_atom": 0, "magnetic_order": "none"}, "notes_on_the_results": {"notes": ["Charges from +1 to −1 were calculated, in a supercell of 120 atoms whose images lie 10.2 Å apart. There, at one mean-value k-point, away from Γ, VASP relaxed eleven defect structures with PBEsol, and then, with r²SCAN, the best at each charge that the defect held. A relaxation stops, often at its first step in the second functional, once it is predicted to gain under 4 meV more in the first or 8 meV in the second, and that gain is counted. One that runs out of steps may have up to 50 meV left. The size correction (after Kumagai and Oba) uses a static permittivity of 11.0 to 12.2 by axis. Of three sites it is on the one that is lowest at a charge of +1, by 0.58 and 0.60 eV in PBEsol. Its other charges were started only there, and on another site its levels may differ. Of the nine sites that O has, only three were calculated.", "Aligned by the mean electrostatic potential, HSE06's valence-band top lies 0.78 eV below r²SCAN's, and its conduction-band bottom 0.39 eV above r²SCAN's, whose gap is 2.79 eV with the supercell's settings. These values leave out spin–orbit coupling, which hardly changes the ground state's gap. Unless it is said below, a deep level stays put while those edges move, so its depth changes by that edge's shift.", "At the level (+1/0) the electron is localised on and around one W (one with 1 F and 5 O neighbours). Its energy is taken from the orbital that it fills, in the distorted cell with that orbital empty, since r²SCAN would spread it out, and moves with the conduction-band bottom from r²SCAN to HSE06. It isn't known whether the defect can turn negative, since no starting structure put a second electron into the first one's distortion.", "At a charge of +1, it has 1 W at 1.85 Å, where O had 1 W at 1.69 Å. At a charge of 0 the defect has the localised electron. 49% of its orbital is on one W, with 26% on another W nearby. The first W's 5 bonds to O, of 1.82 to 1.94 Å, lengthen by between 0.01 and 0.04 Å, and its bond to F, of 1.85 Å, shortens by 0.01 Å. Farther out, two O at 4.10 Å move most, by 0.09 Å outwards.", "At a charge of 0 the defect can capture a hole from the valence-band top, which frees 3.06 eV. The atoms then move, by 1.5 amu^½ Å in mass-weighted distance, and give 0.72 eV to phonons, so the emission peaks at 2.34 eV. Of that relaxation, 0.27 eV is the correction for the cell's size, mostly for the ions' polarisation beyond it. The motion and its forces are only those within the cell. By the forces that set off that motion, the phonons' mean energy is 106 meV, and so the Huang–Rhys factor is 6.8. That makes the band 0.65 eV wide at half its height in the cold, and 0.66 eV at 300 K. The two states' parabolas cross 1.9 eV up, which is the classical barrier to capture without light. Any error in HSE06's gap passes into these energies. Stiff modes rule the phonons' mean energy, so the Huang–Rhys factor is a lower bound. The hole is taken from its band's edge, though by this method it first traps itself in this crystal, by 0.81 eV, which would lower the zero-phonon line by as much. In our tests in GaN, this method's emission peaks were 0.15 to 0.9 eV too low.", "At a charge of −1 the extra electrons spread widely from each of the search's usual starting structures that settled in PBEsol, whose conduction band lies too low. A DX centre isn't ruled out.", "By this method an electron also traps itself in the perfect crystal, by 0.49 eV, so no more than the rest of its depth binds it to the defect.", "F₂ and O₂ are taken as no richer than at 1000 K and 1 bar, and all else is at 0 K. With the Fermi level less than 3.10 eV above the valence-band top its energy is below zero, so it would form until it had pushed the Fermi level back. When neutral it costs about nothing, so it mixes freely with the host."]}, "run_times": {"this_property": ["Our DFT code, r²SCAN single point (60 atoms, 12 k-points): 30 s on 4 vCPUs (AMD EPYC).", "Our DFT code, HSE06 single point with band energies (60 atoms, 8 k-points, bands at 2 k-points): 3.2 min on 32 vCPUs (AMD EPYC).", "Our DFT code, r²SCAN single point with band energies (60 atoms, 30 k-points, bands at 4 k-points): 20 s on 16 vCPUs (AMD EPYC).", "Our DFT code, r²SCAN DFPT Γ-point phonons, permittivity and Born charges with their ground state (60 atoms, 12 k-points, further k-points of its own for the field's response): 6.3 min on 16 vCPUs (AMD EPYC).", "pydefect, finite-size charge corrections, 14 runs: 2 to 7 s each on 4 vCPUs (AMD EPYC), summing to 46 s.", "Its runs, timed or not, include those on the perfect crystal, and any on an element, but not those behind its hull of competing phases."]}}